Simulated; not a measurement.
{"formula": "RbK2SbF6", "space_group": "R3", "property": "effective masses", "method": {"name": "r²SCAN without spin–orbit coupling or phonons, as the bare bands' conductivity masses, averaged over each edge's carriers at 300 K", "program": "The DFT code and BoltzTraP2 26.3.1", "known_error": "We have no test on bands as narrow as its holes', whose masses depend strongly on the functional, and whose real carriers often hop as small polarons, while in our tests the electrons' masses of 12 semiconductors were 8% off HSE06's."}, "notes": ["A carrier's mass is the harmonic mean over directions.", "The distance to the next band is the least at one k-point, among the states within 0.1 eV of the edge.", "Spin–orbit coupling on its heavy atoms can change the masses markedly.", "Coordinates of k are in the reciprocal axes of the conventional cell.", "The remaining notes are on the crystal's structure and ground state.", "The gap of a halide in r²SCAN is typically 25 to 35% too narrow, by our tests."], "values": {"electron_mass_mₑ": 1.6, "electron_masses_by_direction_mₑ": {"in the ab plane": 1.8, "along c": 1.4}, "electron_density_of_states_mass_mₑ": 1.7, "effective_density_of_conduction_states_at_300_K_per_cm3": 5.5e+19, "conduction_bottom_at": "zone-boundary point k = (0, 0, 1.5)", "distance_to_the_next_conduction_band_eV": 0.77, "hole_mass_mₑ": 14, "hole_masses_by_direction_mₑ": {"in the ab plane": 19, "along c": 9.6}, "hole_density_of_states_mass_mₑ": 24, "effective_density_of_valence_states_at_300_K_per_cm3": 3e+21, "valence_top_at": "near k = (0.18, 0.17, 1.49)", "distance_to_the_next_valence_band_eV": 2.05}, "structure": {"cell": {"a": 6.681, "c": 14.965}, "sites": [["Rb", "3a", 0, 0, 0], ["K", "3a", 0, 0, 0.2398], ["K", "3a", 0, 0, 0.7445], ["Sb", "3a", 0, 0, 0.5027], ["F", "9b", 0.0211, 0.3739, 0.797], ["F", "9b", 0.0174, 0.7807, 0.5935]], "relaxed_in": "r²SCAN", "starting_structure": "a calculated one from the Alexandria database"}, "ground_state": {"method": "r²SCAN", "program": "dft", "energy_above_hull_meV_per_atom": 48, "magnetic_order": "none"}, "notes_on_the_results": {"notes": ["The valence band comes within 0.02 eV of its top at the zone-boundary point k = (0, 0, 1.5) too."]}, "run_times": {"this_property": ["r²SCAN single point with band energies, 3 runs (10 atoms, 4×4×4 k-mesh): from 10 s (bands at 1 k-point) to 34 s (bands at 99 k-points) on 4 vCPUs (Intel Xeon), summing to 78 s.", "r²SCAN single point with band energies, 3 runs (10 atoms, 4×4×4 k-mesh): from 14 s (bands at 293 k-points) to 25 s (bands at 320 k-points) on 16 vCPUs (Intel Xeon), summing to 60 s.", "BoltzTraP2, band interpolation and Boltzmann transport (10 atoms, 2 bands, 416 irreducible k-points): 4 s on 4 vCPUs (AMD EPYC).", "Together these used 21 vCPU-minutes."]}}